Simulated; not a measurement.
{"formula": "NiPtO3", "space_group": "R-3", "property": "electronic permittivity and Born charges", "method": {"name": "HSE06 perturbation theory, with the ions held, on the structure from r²SCAN+U (U = 2.4 eV on Ni), in its magnetic order", "program": "dft", "known_error": "In our tests of HSE06 on 15 magnetic insulators, beside four in which it gave no value or didn't finish, the electronic permittivity was typically 6% from the measured one, and no crystal's mean error was much over 10%, except in two compounds of Eu, whose values were 20 and 51% too high."}, "notes": ["The indices and the reflectance, at normal incidence, hold well below the gap and above the vibrations, and the polarisability is by Clausius and Mossotti's relation. A single permittivity is a mean over directions, and the single index and the reflectance follow from the mean electronic permittivity. The principal indices are listed lowest first, and the birefringence is their spread.", "Tensors have x along a and y in the plane of a and b, and a Born tensor is that of the atom at its site's listed position, with a row for each direction of the field.", "The structure's stability wasn't tested in HSE06.", "The values leave out spin–orbit coupling.", "The remaining notes are on the crystal's structure and ground state.", "In our tests on oxides of divalent Mn or Ni, the gap in r²SCAN with a U was mostly too narrow, by up to 1.8 eV.", "r²SCAN+U can choose the wrong magnetic order, or give one to a crystal that really has none."], "values": {"electronic_permittivity": 6.22, "refractive_index": 2.49, "principal_refractive_indices": [2.394, 2.543, 2.543], "birefringence": 0.149, "reflectance_below_the_gap": 0.183, "electronic_polarisability_Å3_per_formula_unit": 8.03, "electronic_permittivity_tensor": [[6.47, 0, 0], [0, 6.47, 0], [0, 0, 5.73]], "born_charges_e": [{"site": "Ni", "mean": 2.32, "tensor": [[2.06, 0.35, 0], [-0.35, 2.06, 0], [0, 0, 2.84]]}, {"site": "Pt", "mean": 3.04, "tensor": [[3.49, -0.13, 0], [0.13, 3.49, 0], [0, 0, 2.15]]}, {"site": "O", "mean": -1.79, "tensor": [[-1.37, 0.04, -0.84], [0.18, -2.33, -0.2], [-0.67, -0.39, -1.67]]}]}, "structure": {"cell": {"a": 5.165, "c": 13.751}, "sites": [["Ni", "6c", 0, 0, 0.1417], ["Pt", "6c", 0, 0, 0.3429], ["O", "18f", 0.0069, 0.3079, 0.2513]], "relaxed_in": "r²SCAN+U (U = 2.4 eV on Ni)", "starting_structure": "a calculated one from the Open Quantum Materials Database"}, "ground_state": {"method": "r²SCAN+U", "program": "dft", "energy_above_hull_meV_per_atom": 10, "magnetic_order": "antiferromagnetic"}, "run_times": {"this_property": ["HSE06 single point (20 atoms, 25 k-points, spin-polarised): 39 s on 16 vCPUs (Intel Xeon).", "HSE06 DFPT permittivity and Born charges with their ground state (20 atoms, 25 k-points, further k-points of its own for the field's response, spin-polarised): 4.3 min on 32 vCPUs (Intel Xeon).", "Together these used 2.5 vCPU-hours."]}}